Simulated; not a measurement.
{"formula": "TbAgTe2", "space_group": "P-42_1m", "property": "infrared spectrum", "method": {"name": "r²SCAN+rVV10, from the harmonic vibrations at Γ and the Born charges, with the response to a field in r²SCAN", "program": "our DFT code", "known_error": "In our tests of r²SCAN on 200 measured infrared and Raman lines of 41 crystals, half of the frequencies were within 1.6% and nine in ten within 7%, soft ones worst, but no intensity was compared with a measurement; none of those tests used our PAW files with 4f in the core."}, "notes": ["By symmetry, the optical modes are 3A1 + 2B1, seen in Raman spectra alone; 3B2 + 6E, seen in both Raman and infrared spectra; and A2, seen in neither.", "Only a few kinds of bond are examined in naming a mode's motion, so it may also stretch others.", "The lines are at their harmonic, transverse frequencies. Stability away from Γ wasn't calculated. Intensities are areas, averaged over directions and for a mole of the formula as it's written. A relative one has the largest as 100, and is null where symmetry forbids the line. Brackets give the direction of the field that is absorbed. Only the main shares of the kinetic energy are given.", "The values leave out spin–orbit coupling.", "The remaining notes are on the crystal's structure and ground state.", "Tb is calculated as trivalent, with its 4f electrons held in the core, so their moment and levels are left out. Its PAW file is pslibrary's, regenerated with an added f projector that was set by agreement with VASP.", "r²SCAN+rVV10 puts Cu's and Ag's filled d levels too high, so such a compound's gap is typically 0.6 to 1.1 eV too narrow, and can close.", "The ground state's values with spin–orbit coupling are our DFT code's without it, plus the changes that VASP finds in r²SCAN, since our DFT code can't add it with our PAW files that hold 4f electrons in the core."], "values": {"infrared_active_lines": 9, "strongest_line_cm-1": 146, "its_intensity_km_per_mol": 295, "total_intensity_km_per_mol": 755, "highest_polar_longitudinal_frequency_cm-1": 172, "lines": [{"frequency_cm-1": 40, "symmetry": "E (⊥ c)", "relative_intensity": 3, "raman_active": true, "kinetic_energy": "Ag 42%, Tb 29%, Te 28%"}, {"frequency_cm-1": 40, "symmetry": "B1", "relative_intensity": null, "raman_active": true, "kinetic_energy": "Ag 66%, Te 34%"}, {"frequency_cm-1": 54, "symmetry": "A1", "relative_intensity": null, "raman_active": true, "kinetic_energy": "Tb 64%, Te 36%"}, {"frequency_cm-1": 67, "symmetry": "E (⊥ c)", "relative_intensity": 0, "raman_active": true, "kinetic_energy": "Ag 81%, Te 16%"}, {"frequency_cm-1": 74, "symmetry": "B2 (∥ c)", "relative_intensity": 0, "raman_active": true, "kinetic_energy": "Ag 76%, Tb 19%"}, {"frequency_cm-1": 79, "symmetry": "B1", "relative_intensity": null, "raman_active": true, "kinetic_energy": "Te 66%, Ag 34%", "motion": "stretches Ag–Te"}, {"frequency_cm-1": 102, "symmetry": "E (⊥ c)", "relative_intensity": 5, "raman_active": true, "kinetic_energy": "Tb 47%, Te 47%"}, {"frequency_cm-1": 109, "symmetry": "E (⊥ c)", "relative_intensity": 60, "raman_active": true, "kinetic_energy": "Te 55%, Ag 35%", "motion": "stretches Ag–Te"}, {"frequency_cm-1": 109, "symmetry": "A2", "relative_intensity": null, "raman_active": false, "kinetic_energy": "Te 100%", "motion": "stretches Ag–Te"}, {"frequency_cm-1": 118, "symmetry": "B2 (∥ c)", "relative_intensity": 80, "raman_active": true, "kinetic_energy": "Tb 49%, Te 48%", "motion": "stretches Tb–Te"}, {"frequency_cm-1": 128, "symmetry": "E (⊥ c)", "relative_intensity": 4, "raman_active": true, "kinetic_energy": "Tb 47%, Te 41%", "motion": "stretches Tb–Te"}, {"frequency_cm-1": 130, "symmetry": "A1", "relative_intensity": null, "raman_active": true, "kinetic_energy": "Te 74%, Tb 26%", "motion": "stretches Tb–Te"}, {"frequency_cm-1": 134, "symmetry": "A1", "relative_intensity": null, "raman_active": true, "kinetic_energy": "Te 90%", "motion": "stretches Tb–Te"}, {"frequency_cm-1": 146, "symmetry": "E (⊥ c)", "relative_intensity": 100, "raman_active": true, "kinetic_energy": "Te 64%, Tb 34%", "motion": "stretches Tb–Te"}, {"frequency_cm-1": 154, "symmetry": "B2 (∥ c)", "relative_intensity": 3, "raman_active": true, "kinetic_energy": "Te 98%", "motion": "stretches Tb–Te"}]}, "structure": {"cell": {"a": 7.106, "c": 4.643}, "sites": [["Ag", "2a", 0, 0, 0], ["Tb", "2c", 0, 0.5, 0.1949], ["Te", "4e", 0.2031, 0.7031, 0.7099]], "relaxed_in": "r²SCAN+rVV10", "starting_structure": "a calculated one from the Materials Project"}, "ground_state": {"method": "r²SCAN+rVV10", "program": "our DFT code", "energy_above_hull_meV_per_atom": 0, "magnetic_order_without_4f_moments": "none"}, "repeats": [{"of": "the infrared spectrum", "report": ["Where the record gives no value, any figure that this repeat has for it isn't a value either.", "The force constants were calculated again, by displacements in VASP with r²SCAN+rVV10, on the first calculation's structure, with no atom relaxed again. The highest mode lies at 155 cm⁻¹. The line at 146 cm⁻¹ moves to 146. The strengths rest on Born charges from finite fields in VASP with r²SCAN+rVV10. The strongest line, at 146 cm⁻¹ and of symmetry E, has 288 km/mol for each formula unit. All the infrared modes together have 741, or 6.32 km/mol for each Å³. The strongest has 39% of the whole spectrum's strength. The next, at 118 cm⁻¹, is 80% as strong as the strongest, so a small error could make them change places.", "The f projector that our DFT code uses for Tb was set by agreement with VASP, so the two codes aren't wholly independent here."]}], "notes_on_the_results": {"notes": ["The Born charges, as means over directions and each element's atoms, are 1.01 for Ag, 4.42 for Tb and −2.71 for Te. A line's dipole needn't follow from the mean Born charges, since their principal values run from −3.69 to −1.76 for Te."]}, "run_times": {"this_property": ["Our DFT code, r²SCAN+rVV10 finite-difference Γ-point phonons with their ground state (8 atoms, 90 k-points): 2.0 min on 16 vCPUs (AMD EPYC).", "Our DFT code, r²SCAN DFPT permittivity and Born charges with their ground state (8 atoms, 90 k-points, 1,400-point k-mesh for the field's response in a reduced basis): 2.2 min on 16 vCPUs (AMD EPYC).", "Together these used 67 vCPU-minutes."]}}